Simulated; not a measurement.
{"film": "amorphous In–Ga–Zn oxide (In:Ga:Zn = 3:2:1)", "defect": "none", "method": "Plane-wave PAW DFT in VASP 6.6.1, with the potentials In_d, Ga_d_GW, Zn, O and H, at 450 eV, in a periodic amorphous cell of about 72 metal atoms, made self-consistent at the one k-point (¼, ¼, ¼). Each run begins with a rough one in PBEsol, which in a charged cell gives a BRMIX warning, as it starts from neutral atoms. Every run is a single point at a structure that r²SCAN relaxed in our DFT code, in a cell that a learned potential had quenched. The O K edge is the absorption of X-rays by one O's 1s electron, in the dipole approximation, as the mean of three polarisations. The cell is made self-consistent, without spin, with a whole 1s electron or half of one taken from that O and from the cell, in the meta-GGA r²SCAN or LAK. With that density held, the empty levels are found at four special k-points. A line's energy is its level, plus the cost in total energy of the whole hole in the same functional, plus one constant for each method, which puts crystalline ZnO's highest peak at 537.6 eV, the median of seven published spectra, which span 1.1 eV. Lines are Gaussians, 1 eV wide at half height, and there are no vibrations or excitations of a second electron. Everything is for 528 to 548 eV. The edge is where the cross-section first reaches 0.25 Mb, the mean energy is weighted by it, and a peak is a maximum that stands out by 3% of the highest. An initial-state shift is the depth of r²SCAN's 1s level with no hole, less the mean in the perfect cell. The O were drawn at random. In, Ga and Zn count as bonded to O within 2.65, 2.35 and 2.5 Å, and to H within 2.45, 2.2 and 2.25, and H to O within 1.3.", "film's_making": "The film is modelled by 8 cubic, periodic and stoichiometric cells of 174 atoms, with no surface and no hydrogen of their own. A learned potential cooled each from a melt, at 10 K/ps from 1,900 to 700 K, at no pressure. r²SCAN relaxed the cells to zero pressure, though a cube keeps a shear stress of about 1 GPa, and aged them: it put a vacancy (neutral, and +2) or a proton at each O, or a hydride beside each metal atom, relaxed, undid that and relaxed again, and kept any form that was over 0.04 eV lower with no O–O or metal–metal bond. A wider search can still find lower ones. A sputtered or ALD film isn't made so, and its structure may differ.", "known_errors": "At three sites in r²SCAN with a whole hole, a 3×3×3 mesh in place of the four k-points changed the cross-section by 1% on average, and moved the edge and peaks by at most 0.1 eV, though a faint peak can come or go. No larger cell was tried, and no second code has repeated a spectrum.", "lab_check": "Six measured peaks of crystalline β-Ga₂O₃, In₂O₃ and Mg(OH)₂ were compared with our nearest ones. On the scale that we had fixed beforehand, from the highest peaks of ZnO and MgO, r²SCAN's with a whole hole were 1.0 eV off on average, or 30% of the peaks' spacing, which misses our bar of 15%. That matched different peaks of MgO, so after seeing the spectra we set the scale here on ZnO alone. On it the miss is 0.5 eV (15%) with a whole hole in either functional, which is no fresh test. Half a hole does as well on the oxides, but gives no separate first peak in the hydroxide. The heights weren't checked, and we found no measured spectrum of a film like these or of a defect.", "summary_of": "O K edges", "density_g/cm³": 6.15, "cells": 8, "the edge of an O drawn at random, in eV": {"values": 64, "mean": {"r²SCAN, whole hole": 531.95, "r²SCAN, half a hole": 531.88, "LAK, whole hole": 531.91}, "standard_deviation": {"r²SCAN, whole hole": 0.45, "r²SCAN, half a hole": 0.52, "LAK, whole hole": 0.46}, "least": {"r²SCAN, whole hole": 530.86, "r²SCAN, half a hole": 530.58, "LAK, whole hole": 530.76}, "most": {"r²SCAN, whole hole": 532.92, "r²SCAN, half a hole": 532.86, "LAK, whole hole": 532.93}, "mean_by_the_atom's_neighbours,_or_for_a_hydroxyl's_H_by_its_O's": {"In2Ga (16 values)": {"r²SCAN, whole hole": 531.84, "r²SCAN, half a hole": 531.78, "LAK, whole hole": 531.81}, "In2Ga2 (6 values)": {"r²SCAN, whole hole": 532.31, "r²SCAN, half a hole": 532.24, "LAK, whole hole": 532.28}, "In2GaZn (4 values)": {"r²SCAN, whole hole": 532.12, "r²SCAN, half a hole": 532.05, "LAK, whole hole": 532.09}, "In2Zn (3 values)": {"r²SCAN, whole hole": 531.14, "r²SCAN, half a hole": 531.09, "LAK, whole hole": 531.04}, "In3Ga (7 values)": {"r²SCAN, whole hole": 531.93, "r²SCAN, half a hole": 531.81, "LAK, whole hole": 531.9}, "In3Zn (5 values)": {"r²SCAN, whole hole": 531.66, "r²SCAN, half a hole": 531.52, "LAK, whole hole": 531.6}, "In4 (5 values)": {"r²SCAN, whole hole": 531.67, "r²SCAN, half a hole": 531.5, "LAK, whole hole": 531.64}, "InGa2 (3 values)": {"r²SCAN, whole hole": 531.98, "r²SCAN, half a hole": 531.94, "LAK, whole hole": 531.97}}}, "the mean energy of an O drawn at random, in eV": {"values": 64, "mean": {"r²SCAN, whole hole": 538.5, "r²SCAN, half a hole": 538.76, "LAK, whole hole": 538.48}, "standard_deviation": {"r²SCAN, whole hole": 0.24, "r²SCAN, half a hole": 0.3, "LAK, whole hole": 0.25}, "least": {"r²SCAN, whole hole": 537.93, "r²SCAN, half a hole": 538.06, "LAK, whole hole": 537.93}, "most": {"r²SCAN, whole hole": 539.02, "r²SCAN, half a hole": 539.37, "LAK, whole hole": 539.01}, "mean_by_the_atom's_neighbours,_or_for_a_hydroxyl's_H_by_its_O's": {"In2Ga (16 values)": {"r²SCAN, whole hole": 538.35, "r²SCAN, half a hole": 538.62, "LAK, whole hole": 538.32}, "In2Ga2 (6 values)": {"r²SCAN, whole hole": 538.5, "r²SCAN, half a hole": 538.8, "LAK, whole hole": 538.49}, "In2GaZn (4 values)": {"r²SCAN, whole hole": 538.48, "r²SCAN, half a hole": 538.77, "LAK, whole hole": 538.46}, "In2Zn (3 values)": {"r²SCAN, whole hole": 538.33, "r²SCAN, half a hole": 538.47, "LAK, whole hole": 538.27}, "In3Ga (7 values)": {"r²SCAN, whole hole": 538.56, "r²SCAN, half a hole": 538.8, "LAK, whole hole": 538.55}, "In3Zn (5 values)": {"r²SCAN, whole hole": 538.25, "r²SCAN, half a hole": 538.37, "LAK, whole hole": 538.22}, "In4 (5 values)": {"r²SCAN, whole hole": 538.44, "r²SCAN, half a hole": 538.62, "LAK, whole hole": 538.44}, "InGa2 (3 values)": {"r²SCAN, whole hole": 538.94, "r²SCAN, half a hole": 539.28, "LAK, whole hole": 538.93}}}, "film's_spectrum,_as_the_mean_of_64_O": {"cross-section_in_Mb_at_every_0.5_eV_from_528_eV": {"r²SCAN, whole hole": "0.00 0.00 0.00 0.00 0.00 0.02 0.06 0.15 0.31 0.51 0.71 0.85 0.90 0.87 0.80 0.75 0.76 0.76 0.75 0.75 0.75 0.72 0.68 0.66 0.62 0.57 0.52 0.47 0.44 0.40 0.38 0.36 0.35 0.33 0.32 0.31 0.32 0.32 0.33 0.34 0.35", "r²SCAN, half a hole": "0.00 0.00 0.00 0.00 0.02 0.04 0.10 0.19 0.32 0.49 0.66 0.79 0.86 0.87 0.84 0.84 0.86 0.86 0.87 0.89 0.90 0.89 0.87 0.85 0.81 0.76 0.69 0.62 0.57 0.51 0.47 0.45 0.42 0.40 0.38 0.37 0.37 0.37 0.38 0.38 0.39", "LAK, whole hole": "0.00 0.00 0.00 0.00 0.01 0.02 0.07 0.16 0.32 0.51 0.70 0.84 0.89 0.86 0.79 0.74 0.74 0.73 0.71 0.72 0.72 0.69 0.65 0.63 0.59 0.55 0.50 0.46 0.43 0.40 0.37 0.36 0.34 0.33 0.31 0.31 0.31 0.32 0.33 0.33 0.34"}, "peaks_in_eV_(and_Mb)": {"r²SCAN, whole hole": "534.0 (0.90)", "r²SCAN, half a hole": "534.3 (0.88), 537.9 (0.90)", "LAK, whole hole": "534.0 (0.89)"}, "edge_eV": {"r²SCAN, whole hole": 531.84, "r²SCAN, half a hole": 531.75, "LAK, whole hole": 531.8}, "mean_energy_eV": {"r²SCAN, whole hole": 538.5, "r²SCAN, half a hole": 538.77, "LAK, whole hole": 538.48}}}